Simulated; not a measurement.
{"material": "amorphous SiO₂/largely crystalline HfO₂ with an oxide layer of Mg", "family": "dipole layers between amorphous silica and largely crystalline hafnia", "design": {"dopant": "Mg", "codopant": null, "share": 50}, "added_cations_1e14_per_cm2": {"Mg": 7.26}, "method": "Learned potentials made this structure. NEP89 quenched the two films, and PET-MAD relaxed them, and then, with every mass set to 25 u, melted the middle of the stack at 5000 K, held it at 3200 K for 4.5 ps, cooled it to 1400 K in 9 ps and then to 100 K, and relaxed it. r²SCAN at 500 eV (PAW, Γ point, dipole correction) then relaxed it for up to 12 steps, towards 0.12 eV/Å. Atoms tagged 0 stayed where the potentials put them, and those tagged 2 moved as one body. A threshold shift is the vacuum step of a blank, which is the same stack with a layer of HfO₂, less this stack's.", "check_against_measurements": "This method missed its check: for six elements, differences between mean shifts were 0.32 V off, where 0.25 was allowed and predicting no change gives 0.44. That supports a large change's direction, and not its size. The other quantities are unchecked.", "limits": "There is no silicon channel, gate metal or fixed charge, and the layer was put at the interface by hand. The potentials have no explicit long-range electrostatics. PET-MAD's energies favour large dipoles more than r²SCAN's do, so it probably exaggerates differences between layers. The slab's free faces can set its gap.", "note": "This is one small glass. Its step scatters by about 0.8 V from glass to glass, so only the mean of many is a prediction. A state's shares are as the DFT code divides it among the atoms, and another division would give other shares.", "caution": "Some of these results are doubtful; see the notes after them.", "zero_of_the_shifts": "The blank only adds HfO₂ to HfO₂, which should shift nothing, yet its vacuum step lies 0.26 ± 0.05 V from that of the stack with no layer, for an unknown cause. So the zero of these shifts is unsure by about that much, and those from the blank were mostly more negative than the measured ones.", "threshold_shift_of_all_cells_V": {"mean": -0.404, "standard_error": 0.085, "cells": 128, "mean_from_the_stack_with_no_layer": -0.139}, "r2SCAN": {"vacuum_step_hafnia_less_silica_eV": 0.542, "slab_gap_eV": 2.874, "highest_filled_state_shares": {"Si": 0.0, "O": 0.95, "Hf": 0.05, "Mg": 0.0}, "lowest_empty_state_shares": {"Si": 0.42, "O": 0.55, "Hf": 0.0, "Mg": 0.03}, "threshold_shift_V": -2.326, "largest_force_left_eV_per_angstrom": 0.115, "dopants": {"Mg": {"effective_coordination_number": 4.44, "oxygen_bond_angstrom": 2.042, "share_of_its_oxygens_on_Si": 0.52, "share_of_its_oxygens_on_Hf": 0.68}}, "Si_O_Si_bridges": 38, "oxygens_on_one_Si": 20, "O_O_bonds": 0}, "structure_from_the_learned_potentials": {"cell_angstrom": [10.5, 10.5, 28.0], "elements": "Si Si Si O O Si O Si O O O O O Si O Si O Si O O O Si O O Si O O O O O Si Si Si O Si Si O Si O O O O Si O Si O O O O O Si Si O O O Si Si O O O Si O O Si O O O O O O O O O O Hf O Hf Hf Hf O O Hf O O O O O O Hf Hf O Hf Hf O O Hf Hf O O Hf Hf Hf O O O Hf O Hf O Hf Hf O O O O O Hf O O Hf O O O O O O O O O O Hf O O O O O Hf O O Hf O O O Hf Mg O O Mg Mg Mg O O O Mg O Mg Mg Mg O O", "tags": "0111111110000101010111011111001000110011111001111100000000010000100101112111222211211221122121221212212121112212111211221111212112112221212222211111111111111111", "positions_angstrom": [[6.223, 4.49, 6.523], [5.64, 3.548, 9.401], [8.248, 2.578, 10.663], [1.971, 2.045, 12.356], [10.025, 8.261, 10.839], [1.187, 5.808, 10.744], [0.94, 5.006, 9.341], [9.317, 7.176, 11.962], [9.706, 8.17, 13.268], [4.187, 0.811, 5.873], [7.568, 8.087, 5.975], [6.368, 3.982, 8.051], [7.666, 4.291, 5.776], [6.296, 6.675, 15.322], [9.73, 7.758, 7.456], [1.467, 0.507, 12.59], [4.166, 2.169, 8.067], [6.334, 2.46, 15.455], [9.373, 4.705, 7.71], [4.527, 3.975, 12.512], [2.587, 10.101, 13.352], [2.261, 6.266, 15.106], [4.89, 8.663, 6.328], [2.386, 6.185, 16.715], [2.885, 9.25, 14.687], [5.415, 6.947, 10.92], [7.821, 7.239, 11.062], [6.526, 9.402, 10.44], [3.679, 10.112, 8.166], [10.27, 10.38, 7.183], [7.308, 10.37, 9.376], [9.988, 9.17, 8.197], [6.169, 7.696, 6.784], [6.127, 0.39, 8.348], [6.541, 7.801, 10.098], [4.574, 4.465, 14.014], [9.416, 6.224, 5.426], [9.2, 7.764, 5.921], [9.504, 3.304, 9.94], [2.21, 4.928, 11.637], [6.537, 7.978, 14.368], [10.312, 5.902, 11.568], [1.001, 8.715, 10.423], [8.571, 9.499, 8.874], [10.389, 3.931, 8.722], [7.657, 5.932, 15.772], [8.015, 1.152, 9.996], [6.825, 3.383, 10.458], [1.9, 7.307, 10.588], [6.553, 1.364, 14.277], [9.216, 4.729, 6.08], [3.746, 9.859, 6.546], [6.428, 7.874, 8.407], [5.076, 3.48, 5.918], [2.205, 9.547, 6.006], [0.645, 10.102, 5.85], [0.906, 2.618, 6.181], [0.977, 9.071, 8.817], [0.717, 1.18, 5.378], [4.29, 4.159, 9.886], [3.995, 2.358, 6.447], [5.842, 6.102, 6.485], [2.51, 2.918, 6.055], [4.596, 0.791, 8.829], [4.592, 1.37, 10.316], [0.59, 2.769, 7.801], [10.373, 3.712, 5.504], [1.36, 10.107, 11.206], [10.183, 8.895, 5.155], [4.268, 9.803, 15.282], [7.805, 3.223, 15.313], [2.81, 3.735, 17.272], [9.81, 4.623, 21.023], [4.685, 0.791, 19.118], [9.338, 5.268, 14.816], [4.494, 6.188, 19.091], [1.061, 0.488, 21.316], [6.31, 8.396, 22.413], [2.806, 3.15, 22.415], [6.31, 9.87, 21.024], [9.903, 5.84, 16.928], [9.837, 2.058, 18.68], [6.309, 1.898, 20.83], [1.183, 0.736, 19.225], [6.008, 1.665, 16.853], [4.558, 1.853, 22.788], [1.06, 1.858, 22.788], [2.831, 0.95, 17.182], [6.33, 2.445, 18.794], [9.81, 3.152, 22.415], [2.811, 9.873, 21.029], [9.704, 7.189, 18.532], [6.307, 3.149, 22.415], [10.118, 3.5, 14.108], [1.06, 7.106, 22.789], [9.813, 8.401, 22.417], [4.535, 10.288, 17.351], [2.81, 1.9, 20.83], [10.042, 0.514, 17.268], [4.559, 0.486, 21.315], [4.557, 5.735, 21.308], [10.039, 9.304, 14.79], [6.313, 7.147, 20.826], [4.514, 3.383, 19.09], [8.056, 1.854, 22.786], [1.342, 9.983, 17.661], [0.8, 8.439, 18.715], [2.841, 2.241, 18.768], [8.061, 7.104, 22.782], [1.059, 5.74, 21.312], [8.233, 9.894, 17.458], [1.056, 4.3, 22.842], [8.007, 0.694, 19.017], [9.555, 8.496, 16.563], [1.058, 3.217, 19.081], [4.558, 4.295, 22.836], [8.807, 1.881, 14.064], [0.767, 5.924, 14.551], [9.816, 1.903, 20.832], [2.81, 8.399, 22.415], [8.497, 6.083, 13.163], [5.051, 3.457, 15.181], [8.467, 2.348, 12.221], [0.086, 0.545, 13.527], [8.058, 4.296, 22.838], [8.13, 5.923, 19.119], [9.812, 9.873, 21.028], [5.31, 6.616, 16.58], [0.975, 5.924, 19.13], [6.309, 4.62, 21.023], [0.99, 4.618, 17.614], [1.498, 9.457, 15.572], [4.561, 7.102, 22.782], [2.808, 7.15, 20.828], [9.82, 7.152, 20.829], [9.981, 3.362, 17.104], [8.058, 5.735, 21.311], [8.058, 8.404, 18.704], [2.806, 4.623, 21.026], [8.059, 0.485, 21.315], [4.562, 9.543, 22.84], [8.058, 9.545, 22.841], [1.062, 9.549, 22.845], [4.487, 4.913, 17.601], [1.362, 3.931, 13.203], [5.587, 5.752, 14.042], [8.175, 3.17, 18.969], [2.585, 7.326, 18.852], [6.335, 9.899, 14.837], [3.559, 2.702, 11.322], [6.372, 9.546, 16.844], [2.895, 7.618, 14.441], [3.048, 4.941, 14.428], [8.216, 4.614, 17.6], [3.258, 8.944, 17.925], [6.488, 7.086, 18.871], [6.664, 6.794, 12.682], [4.063, 5.559, 11.209], [6.299, 4.167, 17.553], [8.474, 10.493, 15.062]]}, "structure_after_r2SCAN": {"cell_angstrom": [10.5, 10.5, 28.0], "elements": "Si Si Si O O Si O Si O O O O O Si O Si O Si O O O Si O O Si O O O O O Si Si Si O Si Si O Si O O O O Si O Si O O O O O Si Si O O O Si Si O O O Si O O Si O O O O O O O O O O Hf O Hf Hf Hf O O Hf O O O O O O Hf Hf O Hf Hf O O Hf Hf O O Hf Hf Hf O O O Hf O Hf O Hf Hf O O O O O Hf O O Hf O O O O O O O O O O Hf O O O O O Hf O O Hf O O O Hf Mg O O Mg Mg Mg O O O Mg O Mg Mg Mg O O", "tags": "0111111110000101010111011111001000110011111001111100000000010000100101112111222211211221122121221212212121112212111211221111212112112221212222211111111111111111", "positions_angstrom": [[6.223, 4.49, 6.523], [5.652, 3.531, 9.399], [8.262, 2.586, 10.642], [2.007, 2.093, 12.256], [10.066, 8.282, 10.834], [1.247, 5.811, 10.667], [0.984, 4.995, 9.274], [9.38, 7.15, 11.922], [9.814, 8.119, 13.239], [4.187, 0.811, 5.873], [7.568, 8.087, 5.975], [6.368, 3.982, 8.051], [7.666, 4.291, 5.776], [6.413, 6.699, 15.19], [9.73, 7.758, 7.456], [1.555, 0.547, 12.504], [4.166, 2.169, 8.067], [6.447, 2.47, 15.324], [9.373, 4.705, 7.71], [4.627, 3.976, 12.407], [2.729, 10.185, 13.226], [2.382, 6.306, 14.93], [4.89, 8.663, 6.328], [2.477, 6.265, 16.537], [3.006, 9.278, 14.531], [5.466, 6.948, 10.896], [7.891, 7.236, 10.969], [6.548, 9.406, 10.443], [3.679, 10.112, 8.166], [10.27, 10.38, 7.183], [7.313, 10.378, 9.375], [9.988, 9.17, 8.197], [6.169, 7.696, 6.784], [6.127, 0.39, 8.348], [6.586, 7.806, 10.081], [4.699, 4.462, 13.908], [9.416, 6.224, 5.426], [9.2, 7.764, 5.921], [9.521, 3.316, 9.933], [2.272, 4.934, 11.556], [6.63, 7.984, 14.212], [10.366, 5.899, 11.46], [1.04, 8.722, 10.411], [8.571, 9.499, 8.874], [10.389, 3.931, 8.722], [7.781, 5.99, 15.655], [8.028, 1.175, 9.946], [6.846, 3.398, 10.448], [1.945, 7.316, 10.525], [6.674, 1.372, 14.15], [9.216, 4.729, 6.08], [3.746, 9.859, 6.546], [6.428, 7.874, 8.407], [5.076, 3.48, 5.918], [2.205, 9.547, 6.006], [0.645, 10.102, 5.85], [0.906, 2.618, 6.181], [0.977, 9.071, 8.817], [0.717, 1.18, 5.378], [4.308, 4.186, 9.83], [3.995, 2.358, 6.447], [5.842, 6.102, 6.485], [2.51, 2.918, 6.055], [4.596, 0.791, 8.829], [4.623, 1.399, 10.303], [0.59, 2.769, 7.801], [10.373, 3.712, 5.504], [1.42, 10.128, 11.139], [10.183, 8.895, 5.155], [4.391, 9.805, 15.136], [7.903, 3.251, 15.19], [2.949, 3.802, 17.104], [9.958, 4.688, 20.847], [4.83, 0.845, 18.948], [9.456, 5.273, 14.737], [4.648, 6.252, 18.925], [1.209, 0.553, 21.14], [6.458, 8.462, 22.237], [2.954, 3.215, 22.239], [6.458, 9.935, 20.848], [10.041, 5.899, 16.746], [9.973, 2.125, 18.503], [6.457, 1.963, 20.654], [1.33, 0.81, 19.045], [6.158, 1.665, 16.715], [4.706, 1.918, 22.612], [1.207, 1.923, 22.612], [2.98, 1.005, 17.002], [6.474, 2.498, 18.642], [9.957, 3.217, 22.239], [2.959, 9.938, 20.853], [9.851, 7.263, 18.375], [6.454, 3.214, 22.239], [10.218, 3.498, 14.006], [1.208, 7.171, 22.613], [9.96, 8.466, 22.241], [4.67, 10.332, 17.201], [2.958, 1.966, 20.654], [10.183, 0.56, 17.085], [4.707, 0.552, 21.139], [4.705, 5.8, 21.132], [10.152, 9.319, 14.705], [6.46, 7.212, 20.65], [4.653, 3.439, 18.931], [8.203, 1.919, 22.61], [1.488, 10.046, 17.512], [0.949, 8.509, 18.565], [2.98, 2.302, 18.595], [8.208, 7.169, 22.606], [1.207, 5.805, 21.136], [8.346, 9.954, 17.323], [1.203, 4.366, 22.666], [8.137, 0.773, 18.841], [9.696, 8.526, 16.463], [1.19, 3.281, 18.897], [4.706, 4.36, 22.66], [8.928, 1.885, 14.001], [0.905, 5.881, 14.371], [9.963, 1.968, 20.656], [2.958, 8.464, 22.239], [8.571, 6.061, 13.05], [5.137, 3.424, 15.052], [8.528, 2.346, 12.177], [0.187, 0.55, 13.441], [8.206, 4.361, 22.662], [8.269, 6.0, 18.934], [9.96, 9.938, 20.852], [5.396, 6.649, 16.413], [1.116, 5.984, 18.946], [6.456, 4.685, 20.847], [1.13, 4.675, 17.444], [1.628, 9.471, 15.425], [4.709, 7.167, 22.606], [2.956, 7.215, 20.652], [9.968, 7.217, 20.653], [10.106, 3.425, 16.918], [8.206, 5.8, 21.135], [8.219, 8.492, 18.59], [2.954, 4.688, 20.85], [8.207, 0.55, 21.139], [4.71, 9.608, 22.664], [8.206, 9.61, 22.665], [1.21, 9.614, 22.669], [4.63, 4.958, 17.46], [1.434, 3.967, 13.137], [5.734, 5.721, 13.936], [8.319, 3.235, 18.811], [2.721, 7.388, 18.689], [6.45, 9.898, 14.704], [3.587, 2.751, 11.271], [6.494, 9.536, 16.706], [2.991, 7.653, 14.224], [3.194, 4.984, 14.3], [8.334, 4.675, 17.468], [3.397, 9.001, 17.774], [6.633, 7.183, 18.709], [6.75, 6.759, 12.58], [4.118, 5.578, 11.174], [6.43, 4.197, 17.369], [8.575, 10.493, 14.965]]}, "notes_on_the_results": {"known_limit": "The melt's height was fixed by an assumed volume for each oxide, mostly near its crystal's, so the added thickness largely repeats that input, and says little about which volumes suit a glass. Also, the blank's own HfO₂ opens about two Si–O–Si bridges a cell, and leaves about four more oxygens on one Si, so a gain in bridges against the blank needn't mean that a layer makes any. "}, "run_times": ["melt and quench of 2 cells with the learned potential PET-MAD, 64 runs (160 atoms): 1,959 to 4,689 s each on 4 vCPUs (AMD EPYC, Intel Xeon).", "r²SCAN relaxation, 128 runs (160 atoms): 95 to 532 s each on 16 vCPUs (AMD EPYC, Intel Xeon).", "HSE06 single point, 4 runs (160 atoms): 400 to 609 s each on 16 vCPUs (AMD EPYC, Intel Xeon)."]}